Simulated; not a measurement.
{"material": "amorphous Y₂Zr₂O₇ on GaN", "family": "amorphous insulators on GaN and silicon carbide", "design": {"channel": "GaN", "host": "Y", "guest": "Zr", "share": 0.5, "nitrogen": 0}, "what": "one cell of amorphous Y₂Zr₂O₇", "formula": "Y18Zr18O63", "method": "Quenched from the melt with the learned potential PET-MAD, which also gave the vibrations, and relaxed with its cell in r²SCAN (our DFT code). The gap with vibrations is from one snapshot, so its difference from the gap at rest is noisy. A gap is at Γ. It passes over one filled level for every 20 anions, and up to as many empty ones that are spread over fewer than ten atoms. The optical permittivity is from r²SCAN in VASP.", "check_against_measurements": {"summary": "Barriers for holes were compared with 18 photoemission values from three groups, mostly of simple oxides on GaN. A change of insulator within one group's values was 0.63 eV off, against 1.03 eV for predicting no change, but among the metal oxides alone it was hardly better than predicting no change. Barriers for electrons failed the same check (1.6 eV off, no better than no change), and oxynitrides, the interface's own dipole and the other properties are unchecked.", "properties": {"barrier for holes": {"bar": "missed, with an error in a change of 0.63 eV, where 0.5 was allowed and predicting no change gives 1.03", "least_change_taken_as_resolved": "0.65 eV"}}, "failed": {"barrier for electrons": "an error in a change of 1.63 eV, against a bar of 0.50 and 1.60 for predicting no change"}}, "known_limit": "Against 12 measured cases on GaN and SiC, ten of this method's conduction edges were within about 0.8 eV, as often high as low. MgO's was about 3 eV too low, and that of an oxide of Al and Ti 1.5 eV too high. So a change in the barrier for electrons between insulators was no better than predicting none.", "caveats": ["By our own rule, a cell is partly crystallised if its cations' strongest Bragg peak is over half a perfect crystal's. Glassy ones have 0.15 to 0.4 of it, and some lie between.", "The hybrid's gaps of these glasses can miss those of real films by about 2 eV either way. Silica's is 9.9 eV against a measured 8.9 (Afanas'ev and Stesmans, 2000), and MgO's barriers on GaN are 2.3 eV for holes and 0.1 for electrons, against a measured 1.2 and 2.8 (Supardan and colleagues, 2019)."], "quench_ps": 13.8, "partly_crystallised": false, "density_g_cm3": 4.789, "optical_permittivity_zz": 3.754, "gap_ev": {"r2scan": 4.492, "hse06": 5.55, "dielectric_dependent_pbe0": 6.456, "dielectric_dependent_pbe0_with_vibrations": 6.015}, "cations": {"Y": {"anions_around": 6.278, "median_bond_angstrom": 2.304}, "Zr": {"anions_around": 6.0, "median_bond_angstrom": 2.101}}, "largest_force_left_ev_angstrom": 0.038, "structure_from_learned_potential": {"lattice_angstrom": [[11.39, 0.0, 0.0], [0.0, 11.39, 0.0], [0.0, 0.0, 11.39]], "sites_fractional": [["Y", 0.5294, 0.7248, 0.26], ["Y", 0.7978, 0.9908, 0.4706], ["Y", 0.0876, 0.8247, 0.4494], ["Zr", 0.5968, 0.8107, 0.7077], ["Zr", 0.1295, 0.5008, 0.9917], ["O", 0.1367, 0.465, 0.4104], ["O", 0.3678, 0.6545, 0.1731], ["Y", 0.9657, 0.0531, 0.7248], ["O", 0.4822, 0.6513, 0.935], ["O", 0.651, 0.8015, 0.1192], ["O", 0.924, 0.1546, 0.1433], ["O", 0.5024, 0.6755, 0.6474], ["O", 0.0189, 0.0722, 0.9307], ["Y", 0.6248, 0.0654, 0.9087], ["O", 0.5667, 0.0567, 0.0837], ["O", 0.4371, 0.8952, 0.7018], ["O", 0.0541, 0.8817, 0.0509], ["O", 0.9703, 0.6437, 0.7231], ["Zr", 0.1758, 0.0036, 0.9772], ["O", 0.6786, 0.331, 0.2361], ["Zr", 0.8529, 0.3064, 0.6153], ["O", 0.9458, 0.2479, 0.7759], ["Y", 0.8428, 0.7622, 0.2], ["O", 0.4679, 0.6327, 0.4165], ["Zr", 0.1089, 0.5402, 0.5721], ["O", 0.4301, 0.1338, 0.5718], ["Zr", 0.4954, 0.2687, 0.6426], ["Zr", 0.9013, 0.9061, 0.9522], ["O", 0.7154, 0.5868, 0.5179], ["O", 0.1292, 0.548, 0.1628], ["O", 0.9866, 0.8678, 0.8009], ["O", 0.8341, 0.5762, 0.21], ["O", 0.5204, 0.4506, 0.7043], ["O", 0.1726, 0.0464, 0.1662], ["O", 0.2969, 0.7083, 0.7683], ["Zr", 0.652, 0.7053, 0.9717], ["Zr", 0.1187, 0.7467, 0.7835], ["O", 0.3263, 0.1025, 0.983], ["O", 0.8105, 0.4492, 0.7409], ["O", 0.955, 0.4709, 0.9593], ["Zr", 0.5155, 0.308, 0.3069], ["O", 0.9759, 0.6299, 0.4677], ["O", 0.1365, 0.3146, 0.9303], ["O", 0.0263, 0.3818, 0.6105], ["Y", 0.3777, 0.032, 0.1674], ["Y", 0.9433, 0.2561, 0.9799], ["Zr", 0.1222, 0.3085, 0.7464], ["O", 0.8572, 0.1328, 0.5894], ["Y", 0.3651, 0.2779, 0.9246], ["O", 0.1448, 0.7211, 0.6064], ["O", 0.7244, 0.7008, 0.7828], ["Y", 0.2951, 0.5448, 0.3421], ["O", 0.7161, 0.5334, 0.9503], ["O", 0.6766, 0.2799, 0.6525], ["O", 0.2263, 0.7221, 0.3547], ["O", 0.5834, 0.8687, 0.8862], ["O", 0.413, 0.4257, 0.2287], ["Zr", 0.7508, 0.4446, 0.1147], ["Zr", 0.8642, 0.5742, 0.846], ["Zr", 0.657, 0.9728, 0.2124], ["O", 0.4259, 0.1737, 0.2773], ["O", 0.8712, 0.3352, 0.4261], ["O", 0.8336, 0.9476, 0.1228], ["O", 0.0148, 0.8319, 0.2674], ["O", 0.1416, 0.137, 0.6962], ["Y", 0.9698, 0.488, 0.3212], ["Zr", 0.5589, 0.5394, 0.5424], ["Y", 0.8434, 0.7148, 0.5881], ["O", 0.8413, 0.737, 0.9851], ["O", 0.2987, 0.8728, 0.0563], ["O", 0.8, 0.0199, 0.8584], ["O", 0.2168, 0.9156, 0.8253], ["O", 0.3211, 0.3134, 0.7398], ["O", 0.5169, 0.3802, 0.9911], ["O", 0.3071, 0.4741, 0.9592], ["O", 0.7041, 0.1065, 0.3238], ["O", 0.7355, 0.852, 0.3317], ["O", 0.2955, 0.5497, 0.5614], ["Y", 0.3497, 0.5264, 0.7601], ["Y", 0.3842, 0.8227, 0.8898], ["Y", 0.6537, 0.3747, 0.841], ["Zr", 0.8393, 0.2254, 0.288], ["O", 0.5119, 0.3688, 0.4757], ["O", 0.9362, 0.8862, 0.5499], ["O", 0.7579, 0.3012, 0.986], ["O", 0.1313, 0.6717, 0.9491], ["O", 0.6045, 0.5778, 0.137], ["O", 0.9015, 0.3647, 0.1819], ["Y", 0.1809, 0.7472, 0.1551], ["Y", 0.3372, 0.7472, 0.5605], ["O", 0.9391, 0.0744, 0.3533], ["Y", 0.298, 0.0288, 0.6523], ["O", 0.5269, 0.2066, 0.82], ["Zr", 0.4455, 0.5229, 0.0707], ["Zr", 0.0038, 0.0095, 0.2022], ["O", 0.2434, 0.9158, 0.5195], ["O", 0.1565, 0.4964, 0.7583], ["O", 0.7007, 0.8668, 0.5886], ["O", 0.4968, 0.9121, 0.2653]]}, "structure_after_r2scan": {"lattice_angstrom": [[11.357, 0.011, -0.107], [0.011, 11.602, -0.103], [-0.107, -0.103, 11.187]], "sites_fractional": [["Y", 0.5328, 0.7246, 0.2681], ["Y", 0.7953, 0.9915, 0.47], ["Y", 0.0877, 0.8278, 0.4519], ["Zr", 0.6043, 0.8105, 0.7139], ["Zr", 0.1365, 0.5038, 0.9803], ["O", 0.1173, 0.474, 0.4068], ["O", 0.3743, 0.6626, 0.1713], ["Y", 0.9688, 0.0515, 0.7235], ["O", 0.4809, 0.6436, 0.9318], ["O", 0.6564, 0.7917, 0.129], ["O", 0.9236, 0.1534, 0.1409], ["O", 0.5032, 0.6889, 0.6401], ["O", 0.0134, 0.0716, 0.9281], ["Y", 0.6, 0.0472, 0.8825], ["O", 0.5622, 0.0401, 0.0692], ["O", 0.4695, 0.9376, 0.7484], ["O", 0.0525, 0.8843, 0.0448], ["O", 0.9734, 0.6406, 0.7233], ["Zr", 0.1729, 0.0047, 0.9752], ["O", 0.6755, 0.3303, 0.2375], ["Zr", 0.848, 0.3012, 0.6212], ["O", 0.9506, 0.2476, 0.7766], ["Y", 0.8491, 0.7597, 0.2045], ["O", 0.4614, 0.6242, 0.4152], ["Zr", 0.1032, 0.543, 0.5773], ["O", 0.4248, 0.1388, 0.5691], ["Zr", 0.4875, 0.2753, 0.6387], ["Zr", 0.8918, 0.903, 0.9473], ["O", 0.7173, 0.5898, 0.5081], ["O", 0.1567, 0.5527, 0.1518], ["O", 0.9831, 0.8661, 0.7971], ["O", 0.8326, 0.5762, 0.2118], ["O", 0.5223, 0.4589, 0.7043], ["O", 0.1724, 0.048, 0.166], ["O", 0.3039, 0.7152, 0.7616], ["Zr", 0.6532, 0.6946, 0.9798], ["Zr", 0.1218, 0.7535, 0.7835], ["O", 0.3224, 0.1045, 0.9792], ["O", 0.8091, 0.445, 0.7401], ["O", 0.961, 0.4739, 0.959], ["Zr", 0.5111, 0.3148, 0.3018], ["O", 0.9694, 0.6405, 0.4695], ["O", 0.1419, 0.3161, 0.9287], ["O", 0.024, 0.3825, 0.609], ["Y", 0.3794, 0.0316, 0.166], ["Y", 0.9506, 0.2599, 0.9823], ["Zr", 0.125, 0.3078, 0.7422], ["O", 0.852, 0.1301, 0.594], ["Y", 0.3676, 0.2784, 0.9269], ["O", 0.142, 0.721, 0.6055], ["O", 0.7303, 0.6955, 0.7724], ["Y", 0.2774, 0.5413, 0.3304], ["O", 0.7189, 0.5302, 0.9488], ["O", 0.671, 0.2787, 0.6541], ["O", 0.2274, 0.7214, 0.3586], ["O", 0.5952, 0.8446, 0.9012], ["O", 0.403, 0.4276, 0.2253], ["Zr", 0.7484, 0.4414, 0.1164], ["Zr", 0.8649, 0.5715, 0.8443], ["Zr", 0.6579, 0.9657, 0.2029], ["O", 0.428, 0.179, 0.2683], ["O", 0.8555, 0.3263, 0.4348], ["O", 0.835, 0.9427, 0.123], ["O", 0.0223, 0.8355, 0.2653], ["O", 0.1467, 0.1359, 0.6977], ["Y", 0.9339, 0.4843, 0.3507], ["Zr", 0.5614, 0.5422, 0.5426], ["Y", 0.844, 0.7235, 0.5913], ["O", 0.8416, 0.7341, 0.9845], ["O", 0.2985, 0.8766, 0.0566], ["O", 0.7846, 0.0079, 0.8511], ["O", 0.2177, 0.9141, 0.823], ["O", 0.3216, 0.319, 0.7359], ["O", 0.5228, 0.3804, 0.0002], ["O", 0.3138, 0.4709, 0.9527], ["O", 0.7052, 0.0997, 0.3149], ["O", 0.7418, 0.8524, 0.3347], ["O", 0.2865, 0.5466, 0.5622], ["Y", 0.3521, 0.532, 0.7629], ["Y", 0.3903, 0.8193, 0.8974], ["Y", 0.6531, 0.3702, 0.843], ["Zr", 0.8365, 0.2196, 0.2861], ["O", 0.5095, 0.3738, 0.4744], ["O", 0.9393, 0.8936, 0.553], ["O", 0.7676, 0.3094, 0.9874], ["O", 0.1426, 0.6761, 0.9464], ["O", 0.6043, 0.5761, 0.1397], ["O", 0.898, 0.3635, 0.1928], ["Y", 0.1839, 0.7494, 0.1496], ["Y", 0.3316, 0.7351, 0.5463], ["O", 0.9399, 0.075, 0.3539], ["Y", 0.3067, 0.0296, 0.6615], ["O", 0.5216, 0.2126, 0.8189], ["Zr", 0.4436, 0.5247, 0.0728], ["Zr", 0.0037, 0.0098, 0.2004], ["O", 0.2522, 0.909, 0.5312], ["O", 0.1569, 0.4968, 0.7647], ["O", 0.7021, 0.8701, 0.5925], ["O", 0.4996, 0.9108, 0.264]]}, "run_times": ["r²SCAN and HSE06 on the channel's crystal in our DFT code (4 atoms): 11 s on 16 vCPUs (Intel Xeon).", "melt, quench and vibrations of the glass with PET-MAD, 6 runs (99 atoms): 1,968 to 2,516 s each on 4 vCPUs (AMD EPYC).", "r²SCAN relaxation of the glass in our DFT code, 6 runs (99 atoms): 97 to 996 s each on 16 vCPUs (AMD EPYC, Intel Xeon).", "levels of the glass in our DFT code, once with HSE06 and twice with dielectric-dependent PBE0, 6 runs (99 atoms): 216 to 471 s each on 16 vCPUs (AMD EPYC, Intel Xeon).", "melt and quench of the insulator on the channel with PET-MAD, 10 runs (276 atoms): 703 to 1,451 s each on 16 vCPUs (AMD EPYC, Intel Xeon).", "r²SCAN relaxation of the stack in our DFT code, 10 runs (366 atoms): 342 to 934 s each on 16 vCPUs (AMD EPYC, Intel Xeon)."]}